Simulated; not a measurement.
{"material": "amorphous SiO₂/largely crystalline HfO₂ with an oxide layer of 50% B and 50% Sc", "family": "dipole layers between amorphous silica and largely crystalline hafnia", "design": {"dopant": "B", "codopant": "Sc", "share": 50}, "added_cations_1e14_per_cm2": {"B": 3.63, "Sc": 3.63}, "method": "Learned potentials made this structure. NEP89 quenched the two films, and PET-MAD relaxed them, and then, with every mass set to 25 u, melted the middle of the stack at 5000 K, held it at 3200 K for 4.5 ps, cooled it to 1400 K in 9 ps and then to 100 K, and relaxed it. r²SCAN at 500 eV (PAW, Γ point, dipole correction) then relaxed it for up to 12 steps, towards 0.12 eV/Å. Atoms tagged 0 stayed where the potentials put them, and those tagged 2 moved as one body. The undoped stacks' and crystalline oxides' values were calculated beforehand in the DFT code, with the same PAW files. A threshold shift is the vacuum step of a blank, which is the same stack with a layer of HfO₂, less this stack's.", "check_against_measurements": "This method missed its check: for six elements, differences between mean shifts were 0.32 V off, where 0.25 was allowed and predicting no change gives 0.44. That supports a large change's direction, and not its size. The other quantities are unchecked. No measured shift was compared for B. Measured with Sc alone, in other stacks: −0.05 V for a whole film of its oxide, with fixed charge taken out (Adachi et al., ECS Transactions 11(4), 157, 2007).", "limits": "There is no silicon channel, gate metal or fixed charge, and the layer was put at the interface by hand. The potentials have no explicit long-range electrostatics. PET-MAD's energies favour large dipoles more than r²SCAN's do, so it probably exaggerates differences between layers. The slab's free faces can set its gap. The melt's height is fixed by an assumed volume for each oxide, which the added thickness mostly repeats.", "note": "This is one small glass. Its step scatters from glass to glass by 0.6 to 1.2 V, depending on the layer, so only the mean of many is a prediction. A state's shares are as the DFT code divides it among the atoms, and another division would give other shares.", "zero_of_the_shifts": "The blank only adds HfO₂ to HfO₂, which should shift nothing, yet its vacuum step lies 0.26 ± 0.05 V from that of the stack with no layer, for an unknown cause. So the zero of these shifts is unsure by about that much, and those from the blank were mostly more negative than the measured ones. This layer's mean shift is negative from the blank and positive from the stack with no layer, so the calculation doesn't show which way it moves a threshold.", "threshold_shift_of_all_cells_V": {"mean": -0.208, "standard_error": 0.075, "cells": 126, "mean_from_the_stack_with_no_layer": 0.061}, "r2SCAN": {"vacuum_step_hafnia_less_silica_eV": 0.212, "slab_gap_eV": 3.78, "highest_filled_state_shares": {"O": 0.95, "Si": 0.0, "Hf": 0.05, "B": 0.0, "Sc": 0.0}, "lowest_empty_state_shares": {"O": 0.68, "Si": 0.28, "Hf": 0.02, "B": 0.0, "Sc": 0.01}, "threshold_shift_V": -1.507, "largest_force_left_eV_per_angstrom": 0.109, "dopants": {"B": {"effective_coordination_number": 2.9, "oxygen_bond_angstrom": 1.369, "share_of_its_oxygens_on_Si": 0.27, "share_of_its_oxygens_on_Hf": 0.55}, "Sc": {"effective_coordination_number": 4.93, "oxygen_bond_angstrom": 2.081, "share_of_its_oxygens_on_Si": 0.17, "share_of_its_oxygens_on_Hf": 0.72}}, "Si_O_Si_bridges": 41, "oxygens_on_one_Si": 13, "O_O_bonds": 0}, "structure_from_the_learned_potentials": {"cell_angstrom": [10.5, 10.5, 29.0], "elements": "O O Si O O O O Si O O O Si O O O Si O Si Si O O O O O O O Si O Si Si O O O Si O O Si O Si O Si O O O O Si O O Si O Si O O O O Si O O Si O O Si Si O O Si Si O Si Si O O O O Hf O O O O O O O O O Hf Hf O Hf Hf O O Hf O Hf O O O Hf O Hf Hf O O O O O O Hf Hf O O O Hf Hf O O Hf O Hf O O Hf O O O Hf O O O O Hf Hf O Hf O O O Hf O O O O Hf Hf O O B O B O Sc O Sc O O Sc O O Sc B O B O O", "tags": "10001001100001100100101100100110101011111001100111110011100001001111001122121112221222121112211211212121222122111212121122221221111222112111212111111111111111111111", "positions_angstrom": [[6.43, 9.352, 9.984], [10.329, 9.98, 5.627], [3.38, 1.358, 6.33], [6.757, 5.049, 8.524], [0.982, 9.206, 9.854], [6.169, 8.656, 5.827], [4.841, 9.188, 8.009], [4.282, 0.147, 14.794], [7.648, 3.558, 13.143], [3.032, 5.545, 5.402], [8.821, 7.913, 5.703], [7.364, 7.682, 6.37], [7.902, 3.769, 6.555], [8.139, 6.427, 13.029], [5.753, 2.207, 11.818], [0.332, 0.782, 6.445], [10.494, 8.426, 7.735], [4.712, 2.028, 8.937], [10.331, 9.633, 8.824], [9.469, 2.91, 8.551], [9.61, 4.011, 11.107], [4.723, 3.605, 9.151], [4.635, 6.154, 9.946], [6.01, 1.132, 8.464], [10.488, 4.592, 6.847], [1.016, 7.548, 5.436], [10.369, 3.372, 9.875], [3.54, 8.05, 6.064], [9.413, 3.357, 6.99], [4.24, 7.061, 11.267], [0.889, 1.842, 13.081], [0.295, 0.471, 8.049], [1.949, 10.443, 11.773], [10.304, 8.426, 6.105], [3.466, 8.446, 10.776], [1.853, 0.997, 6.01], [1.937, 8.974, 11.102], [5.624, 7.343, 12.07], [4.422, 1.34, 11.88], [2.784, 1.042, 18.262], [1.595, 1.534, 11.689], [9.912, 2.078, 6.123], [6.963, 6.157, 6.067], [6.313, 4.582, 11.12], [0.909, 4.527, 9.313], [3.625, 4.202, 6.168], [1.872, 6.428, 7.567], [4.082, 1.528, 15.589], [7.694, 8.45, 9.447], [4.475, 0.721, 10.193], [5.642, 4.89, 9.705], [3.084, 2.222, 11.674], [3.558, 1.579, 7.937], [3.666, 2.724, 5.478], [3.101, 6.326, 12.194], [5.444, 10.213, 9.111], [4.397, 0.369, 13.132], [4.324, 0.111, 5.863], [2.386, 6.914, 6.084], [5.187, 4.408, 6.535], [7.48, 7.823, 7.97], [7.27, 7.478, 12.11], [4.714, 9.126, 6.408], [2.556, 3.998, 7.391], [1.244, 7.845, 12.05], [6.232, 3.641, 12.468], [4.715, 4.699, 14.959], [0.74, 2.058, 10.425], [6.7, 4.818, 6.912], [1.29, 4.928, 7.803], [7.816, 8.847, 12.746], [8.868, 9.571, 9.46], [6.388, 5.685, 23.534], [1.137, 8.439, 21.773], [1.025, 10.053, 15.396], [1.129, 5.712, 21.582], [1.023, 7.916, 18.842], [5.034, 4.132, 13.449], [1.0, 5.846, 13.291], [4.641, 8.441, 21.762], [4.64, 0.466, 21.577], [6.388, 0.435, 23.529], [4.757, 9.127, 17.938], [2.885, 5.687, 23.528], [9.89, 9.559, 22.071], [8.136, 1.722, 23.166], [3.62, 6.19, 19.502], [8.136, 6.971, 23.164], [1.141, 10.199, 19.195], [8.125, 2.39, 18.687], [3.184, 4.415, 15.427], [4.637, 1.724, 23.16], [4.636, 3.19, 21.771], [4.506, 0.147, 19.211], [5.758, 1.428, 18.425], [9.887, 8.124, 23.598], [8.923, 4.962, 15.105], [4.597, 8.071, 16.205], [6.385, 8.127, 23.585], [6.239, 3.308, 18.078], [4.637, 6.976, 23.155], [6.19, 7.216, 17.04], [6.385, 2.876, 23.595], [0.37, 6.182, 16.97], [1.133, 3.187, 21.77], [9.884, 5.682, 23.534], [8.143, 8.436, 21.773], [7.209, 5.88, 15.932], [9.882, 4.306, 22.064], [9.884, 2.874, 23.591], [6.399, 4.229, 19.904], [8.494, 7.587, 15.767], [2.948, 2.676, 16.981], [2.884, 4.307, 22.064], [9.665, 4.562, 19.828], [2.891, 8.126, 23.585], [1.918, 6.282, 18.339], [9.891, 0.434, 23.543], [10.1, 3.194, 18.402], [0.537, 9.813, 17.246], [2.885, 2.876, 23.591], [2.89, 9.559, 22.06], [8.143, 0.46, 21.586], [4.638, 5.711, 21.578], [9.835, 9.689, 19.99], [1.136, 1.723, 23.163], [2.892, 0.435, 23.527], [2.88, 6.972, 16.689], [5.443, 9.593, 15.207], [7.658, 4.925, 17.635], [8.316, 0.498, 19.354], [6.387, 4.308, 22.065], [8.134, 3.183, 21.771], [1.134, 6.973, 23.162], [1.513, 3.91, 17.965], [10.453, 1.401, 19.064], [8.135, 5.71, 21.582], [7.914, 5.607, 19.541], [6.451, 9.878, 19.959], [2.887, 9.636, 20.009], [1.133, 0.464, 21.582], [9.805, 10.134, 14.435], [6.394, 9.559, 22.06], [9.234, 8.309, 14.119], [4.279, 3.594, 17.986], [9.521, 3.089, 16.522], [0.747, 2.316, 14.346], [10.478, 3.476, 14.396], [9.598, 3.838, 15.448], [5.984, 6.808, 19.851], [9.811, 8.068, 17.556], [5.941, 4.147, 15.947], [9.243, 4.666, 12.912], [8.183, 9.707, 17.889], [2.997, 9.624, 15.08], [6.746, 8.432, 18.554], [0.67, 8.029, 14.924], [8.478, 7.311, 18.808], [1.466, 6.196, 15.342], [1.767, 6.625, 12.5], [1.276, 1.696, 15.428], [4.771, 6.284, 20.18], [5.174, 6.305, 14.969], [7.803, 7.294, 10.549]]}, "structure_after_r2SCAN": {"cell_angstrom": [10.5, 10.5, 29.0], "elements": "O O Si O O O O Si O O O Si O O O Si O Si Si O O O O O O O Si O Si Si O O O Si O O Si O Si O Si O O O O Si O O Si O Si O O O O Si O O Si O O Si Si O O Si Si O Si Si O O O O Hf O O O O O O O O O Hf Hf O Hf Hf O O Hf O Hf O O O Hf O Hf Hf O O O O O O Hf Hf O O O Hf Hf O O Hf O Hf O O Hf O O O Hf O O O O Hf Hf O Hf O O O Hf O O O O Hf Hf O O B O B O Sc O Sc O O Sc O O Sc B O B O O", "tags": "10001001100001100100101100100110101011111001100111110011100001001111001122121112221222121112211211212121222122111212121122221221111222112111212111111111111111111111", "positions_angstrom": [[6.442, 9.351, 9.973], [10.329, 9.98, 5.627], [3.38, 1.358, 6.33], [6.757, 5.049, 8.524], [1.015, 9.221, 9.808], [6.169, 8.656, 5.827], [4.841, 9.188, 8.009], [4.275, 0.077, 14.723], [7.662, 3.557, 13.108], [3.032, 5.545, 5.402], [8.821, 7.913, 5.703], [7.364, 7.682, 6.37], [7.902, 3.769, 6.555], [8.064, 6.408, 13.024], [5.802, 2.17, 11.725], [0.332, 0.782, 6.445], [10.494, 8.426, 7.735], [4.718, 2.026, 8.935], [10.331, 9.633, 8.824], [9.469, 2.91, 8.551], [9.594, 4.003, 11.08], [4.723, 3.605, 9.151], [4.63, 6.156, 9.9], [6.012, 1.129, 8.454], [10.488, 4.592, 6.847], [1.016, 7.548, 5.436], [10.374, 3.375, 9.864], [3.54, 8.05, 6.064], [9.413, 3.357, 6.99], [4.218, 7.058, 11.219], [0.891, 1.881, 12.995], [0.295, 0.471, 8.049], [1.966, 10.468, 11.72], [10.304, 8.426, 6.105], [3.478, 8.46, 10.729], [1.853, 0.997, 6.01], [1.958, 8.996, 11.064], [5.593, 7.338, 12.027], [4.445, 1.344, 11.848], [2.772, 1.008, 18.186], [1.628, 1.561, 11.631], [9.912, 2.078, 6.123], [6.963, 6.157, 6.067], [6.317, 4.583, 11.102], [0.905, 4.54, 9.307], [3.625, 4.202, 6.168], [1.872, 6.428, 7.567], [4.098, 1.442, 15.54], [7.697, 8.435, 9.453], [4.469, 0.707, 10.164], [5.638, 4.892, 9.698], [3.119, 2.24, 11.61], [3.558, 1.579, 7.937], [3.666, 2.724, 5.478], [3.065, 6.317, 12.114], [5.452, 10.21, 9.112], [4.396, 0.348, 13.066], [4.324, 0.111, 5.863], [2.386, 6.914, 6.084], [5.187, 4.408, 6.535], [7.48, 7.823, 7.97], [7.234, 7.457, 12.085], [4.714, 9.126, 6.408], [2.556, 3.998, 7.391], [1.248, 7.873, 11.993], [6.251, 3.599, 12.419], [4.695, 4.623, 14.861], [0.773, 2.073, 10.364], [6.7, 4.818, 6.912], [1.29, 4.928, 7.803], [7.781, 8.846, 12.666], [8.879, 9.547, 9.473], [6.377, 5.578, 23.382], [1.127, 8.332, 21.622], [1.001, 10.048, 15.331], [1.119, 5.605, 21.43], [1.026, 7.838, 18.74], [5.003, 4.026, 13.359], [0.94, 5.84, 13.158], [4.631, 8.334, 21.61], [4.63, 0.359, 21.425], [6.377, 0.328, 23.378], [4.732, 9.068, 17.794], [2.875, 5.58, 23.376], [9.88, 9.452, 21.919], [8.125, 1.615, 23.015], [3.602, 6.117, 19.36], [8.126, 6.864, 23.012], [1.147, 10.18, 19.118], [8.128, 2.315, 18.528], [3.178, 4.314, 15.338], [4.627, 1.617, 23.008], [4.626, 3.083, 21.619], [4.5, 0.077, 19.092], [5.764, 1.361, 18.334], [9.877, 8.017, 23.447], [8.965, 4.96, 15.033], [4.553, 7.983, 16.099], [6.375, 8.02, 23.434], [6.252, 3.228, 17.937], [4.627, 6.869, 23.003], [6.14, 7.122, 16.916], [6.375, 2.77, 23.443], [0.317, 6.152, 16.87], [1.123, 3.08, 21.619], [9.874, 5.575, 23.382], [8.133, 8.329, 21.622], [7.2, 5.83, 15.817], [9.872, 4.199, 21.912], [9.874, 2.768, 23.44], [6.398, 4.136, 19.756], [8.464, 7.566, 15.726], [2.944, 2.64, 16.9], [2.873, 4.2, 21.912], [9.651, 4.495, 19.691], [2.88, 8.019, 23.433], [1.892, 6.197, 18.237], [9.88, 0.327, 23.391], [10.074, 3.128, 18.29], [0.54, 9.788, 17.168], [2.874, 2.769, 23.439], [2.88, 9.452, 21.908], [8.132, 0.354, 21.434], [4.628, 5.604, 21.426], [9.812, 9.597, 19.813], [1.125, 1.616, 23.011], [2.881, 0.328, 23.376], [2.823, 6.903, 16.548], [5.418, 9.484, 15.074], [7.667, 4.86, 17.497], [8.288, 0.425, 19.222], [6.377, 4.201, 21.913], [8.123, 3.076, 21.619], [1.124, 6.866, 23.011], [1.497, 3.873, 17.848], [10.449, 1.368, 18.995], [8.124, 5.604, 21.43], [7.89, 5.538, 19.407], [6.44, 9.786, 19.814], [2.89, 9.549, 19.867], [1.122, 0.357, 21.43], [9.749, 10.188, 14.434], [6.383, 9.452, 21.908], [9.151, 8.384, 14.113], [4.291, 3.535, 17.882], [9.521, 3.029, 16.396], [0.784, 2.34, 14.268], [10.56, 3.524, 14.336], [9.635, 3.83, 15.37], [5.967, 6.712, 19.711], [9.796, 8.06, 17.543], [5.94, 4.085, 15.826], [9.251, 4.696, 12.881], [8.15, 9.652, 17.743], [2.965, 9.582, 14.976], [6.715, 8.359, 18.407], [0.603, 8.036, 14.804], [8.436, 7.258, 18.71], [1.374, 6.195, 15.247], [1.73, 6.63, 12.409], [1.297, 1.673, 15.327], [4.754, 6.192, 20.047], [5.133, 6.227, 14.833], [7.784, 7.257, 10.528]]}, "run_times": ["melt and quench of 2 cells with the learned potential PET-MAD, 64 runs (164 atoms): 2,344 to 6,112 s each on 4 vCPUs (AMD EPYC, Intel Xeon).", "r²SCAN relaxation, 128 runs (164 atoms): 100 to 1,274 s each on 16 vCPUs (AMD EPYC, Intel Xeon).", "HSE06 single point, 4 runs (164 atoms): 484 to 896 s each on 16 vCPUs (AMD EPYC, Intel Xeon)."]}